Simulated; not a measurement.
{"formula": "C3H4ON2S", "space_group": "P-1", "property": "relaxed structure and formation energy", "method": {"name": "r²SCAN+rVV10", "program": "dft", "known_error": "On molecular and organic crystals with hydrogen in our tests, none with a Hubbard U, it put 14 formation energies 0.1 eV per atom below their measured enthalpies, and made volumes 5% too small, on average. Its competing phases and elements may have used any of our builds. Put on one zero, their energies agreed within 0.13 meV per atom in nine of ten, but about one magnetic run in fifty ended in another state."}, "notes": ["A learned potential took the relaxation's first steps, and DFT finished it. No distortion of lower symmetry was looked for, except any that an order of spins or orbitals brings, so the crystal may be unstable against one.", "The hull is built from a list of measured and predicted phases of these elements, in the same method. Most of those were relaxed by a learned potential and then loosely by DFT, which in a few left the potential's cell as it was.", "The formation energy leaves out zero-point energy, which matters with so much hydrogen, and in our tests those of compounds rich in N–H bonds lay 0.06 to 0.19 eV per atom below their measured enthalpies.", "The cohesive energy is relative to free atoms, and not to free molecules.", "An organic compound can lie far above the hull and still keep, since its bonds change only over high barriers.", "A label such as C1 counts that element's sites, in the structure's order.", "The formation energy is relative to graphite, H₂ molecules, O₂ molecules, N₂ molecules and orthorhombic S₈.", "In a crystal of molecules, the gap in r²SCAN+rVV10 was typically 35 to 45% narrower than by G₀W₀ in our tests."], "values": {"formation_energy_eV_per_atom": -0.299, "energy_above_hull_meV_per_atom": 120, "cohesive_energy_eV_per_atom": 4.66, "band_gap_eV": 2.94, "gap_is_direct": false, "least_direct_gap_eV": 3.07, "density_g_per_cm3": 1.77, "volume_Å3_per_atom": 9.89, "magnetic_order": "none", "dimensions_of_bonding": 0, "is_polar": false, "nearest_neighbours_Å": {"H–N": 1.03, "C–H": 1.09, "C–O": 1.22, "C–N": 1.34, "C–S": 1.66}, "neighbours": {"C1": "2 N at 1.34 and 1.38 Å (107° apart) and 1 S at 1.66 Å", "C2": "2 H at 1.09 Å (108° apart), 1 N at 1.45 Å and 1 C at 1.51 Å (N–C–C 102°)", "C3": "1 O at 1.22 Å, 1 N at 1.37 Å and 1 C at 1.51 Å", "H1 and H4": "1 C at 1.09 Å", "H2": "1 N at 1.03 Å, facing 1 O at 1.81 Å (N–H···O 164°)", "H3": "1 N at 1.03 Å, facing 1 S at 2.33 Å (N–H···S 172°)", "O": "1 C at 1.22 Å", "N1 and N2": "1 H at 1.03 Å and 2 C at 1.34 to 1.45 Å (C–N–C 112 to 113°)", "S": "1 C at 1.66 Å"}, "lowest_mixture_of_other_formulas": [{"formula": "NH4CH2O2N", "space_group": "Ibam", "share_of_atoms": 0.286, "formation_energy_eV_per_atom": -0.731, "structure_is_from": "the Materials Project"}, {"formula": "C", "share_of_atoms": 0.247}, {"formula": "(NH4)2S5", "space_group": "P2_1/c", "share_of_atoms": 0.243, "formation_energy_eV_per_atom": -0.3, "structure_is_from": "the Materials Project"}, {"formula": "(NH4)2SO4", "space_group": "Pna2_1", "share_of_atoms": 0.146, "formation_energy_eV_per_atom": -0.92, "structure_is_from": "the Materials Project"}, {"formula": "N2", "space_group": "P4_2/mnm", "share_of_atoms": 0.078, "formation_energy_eV_per_atom": -0.047, "structure_is_from": "the Materials Project"}], "energy_above_that_mixture_meV_per_atom": 120}, "measured": ["Measured at 123 K: a = 4.052 Å, b = 6.550 Å, c = 9.170 Å, α = 100.15°, β = 100.81° and γ = 96.83° (Ogawa et al., X-ray Structure Analysis Online, 2009; COD 1551803). The relaxed volume is 6.3% smaller. In the measured cell, the relaxed fractional coordinates put the farthest atom 0.51 Å from its measured place.", "Measured: volume 10.56 Å³/atom (123 K, diffraction)."], "structure": {"cell": {"a": 3.851, "b": 6.462, "c": 9.109, "alpha": 103.03, "beta": 98.09, "gamma": 93.44}, "sites": [["C", "2i", 0.1046, 0.0287, 0.2926], ["C", "2i", 0.0817, 0.3319, 0.7913], ["C", "2i", 0.276, 0.2071, 0.8933], ["H", "2i", -0.0645, 0.4503, 0.8566], ["H", "2i", 0.2447, 0.8779, 0.8806], ["H", "2i", 0.303, 0.8128, 0.4133], ["H", "2i", 0.2621, 0.4167, 0.7372], ["O", "2i", 0.4936, 0.7264, -0.0039], ["N", "2i", 0.1489, 0.8352, 0.3178], ["N", "2i", 0.1428, -0.0008, 0.8376], ["S", "2i", 0.3042, 0.2637, 0.3921]], "relaxed_in": "r²SCAN+rVV10", "before_relaxation": {"source": "a measured one from the Crystallography Open Database", "space_group": "P-1", "cell": {"a": 4.052, "b": 6.55, "c": 9.17, "alpha": 100.15, "beta": 100.81, "gamma": 96.83}, "sites": [["C", "2i", 0.0973, 0.0276, 0.2934], ["C", "2i", 0.132, 0.3269, 0.7746], ["C", "2i", 0.3189, 0.2054, 0.8808], ["H", "2i", 0.0245, 0.4291, 0.8273], ["H", "2i", 0.2179, 0.8924, 0.8867], ["H", "2i", 0.2789, 0.8173, 0.4114], ["H", "2i", 0.2799, 0.3936, 0.7222], ["O", "2i", 0.4345, 0.7283, 0.0157], ["N", "2i", 0.118, 0.8399, 0.3285], ["N", "2i", 0.1591, 0.0016, 0.8357], ["S", "2i", 0.3281, 0.2587, 0.3817]]}}, "notes_on_the_results": {"notes": ["Its volume ends 6% smaller than in the measured structure from which it began. The calculation leaves out thermal and zero-point expansion.", "The strongest bonds, judged by their lengths, form separate C₃H₄ON₂S groups, and the shortest contact between those is H–O at 1.81 Å. Between atoms other than H it is O–N at 2.81 Å.", "Another structure of this formula, a measured one (COD 2010147) in space group P2_1/c, made of separate C₃H₄ON₂S molecules whose atoms are bonded differently, lies 8 meV per atom above the crystal.", "No moments survive from a start with parallel spins.", "The band gap is indirect, from the zone-boundary point k = (0, 0.5, −0.5) to Γ. The least direct gap lies at Γ. Here k is in the reciprocal axes of the conventional cell."]}, "run_times": {"relaxation_and_ground_state": ["The learned potential PET-MAD, first guess at the structure, which DFT may not use (22 atoms): 24 s on 4 vCPUs (AMD EPYC).", "r²SCAN+rVV10 single point (22 atoms, 48 k-points, spin-polarised): 10 s on 16 vCPUs (AMD EPYC).", "r²SCAN+rVV10 relaxation, 3 runs (22 atoms): from 7 s (48 k-points, 2 steps) to 21 s (48 k-points, 17 steps) on 16 vCPUs (AMD EPYC), summing to 39 s.", "r²SCAN+rVV10 single point with band energies, 2 runs (22 atoms, 48 k-points): 5 s (bands at 14 k-points) and 8 s (bands at 163 k-points) on 16 vCPUs (AMD EPYC).", "Together these used 18 vCPU-minutes."]}}